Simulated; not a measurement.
{"material": "amorphous Hf₈₈Si₁₂ oxide", "nominal_atomic_percent": {"Hf": 29.33, "O": 66.67, "Si": 4.0}, "how_its_cells_were_made": "The learned potential PET-MAD-S 1.6 cooled 6 melts of about 99 atoms (starting temperature 4100 to 4500 K) at 91 to 99 K/ps, with its pressure corrected to DFT's, to 45% of their starting temperature, and then to 300 K in a few ps. VASP, in r²SCAN+rVV10 without spin, then relaxed each glass's atoms and volume at 0 K. Springs kept the hot anions from pairing. So fast a quench leaves more disorder than a real glass has, and the composition may really crystallise or unmix.", "cell": "Number 5 of 6. One cell's values scatter about the glass's.", "atoms_in_the_cell": {"Hf": 29, "O": 66, "Si": 4}, "structure": {"method": "A learned potential's quench, last relaxed in r²SCAN+rVV10 by our DFT code.", "cubic_cell_side_angstrom": 10.598, "positions_angstrom": {"Hf": [[6.96, 3.53, 0.52], [8.12, 4.73, 6.15], [5.64, 7.59, 6.27], [0.35, 4.67, 7.74], [3.68, 7.51, 4.0], [2.09, 5.28, 2.21], [5.22, 2.59, 6.58], [10.59, 7.86, 1.84], [9.67, 5.99, 10.26], [5.13, 1.11, 1.5], [2.68, 9.57, 1.83], [10.35, 2.22, 10.41], [4.74, 9.69, 9.37], [3.42, 5.29, 7.03], [8.95, 1.22, 2.43], [7.16, 10.34, 6.73], [5.35, 6.89, 0.7], [6.82, 5.9, 8.74], [2.06, 1.31, 7.68], [5.32, 4.17, 3.8], [6.61, 8.82, 3.5], [10.42, 2.15, 5.41], [7.92, 9.44, 0.33], [4.14, 0.39, 4.52], [8.88, 4.58, 2.85], [3.37, 3.65, 10.02], [0.52, 9.6, 4.56], [0.16, 6.24, 4.79], [2.32, 6.96, 9.91]], "O": [[1.07, 0.43, 6.1], [4.03, 8.01, 2.06], [5.31, 10.29, 2.9], [7.35, 8.88, 5.4], [6.77, 7.92, 1.69], [2.61, 9.44, 4.1], [6.73, 3.92, 7.86], [2.43, 3.35, 1.72], [4.82, 2.34, 3.37], [8.99, 5.45, 8.04], [0.9, 6.17, 0.74], [6.7, 7.61, 9.82], [4.98, 6.25, 7.88], [4.84, 9.08, 4.95], [7.01, 1.8, 1.76], [1.92, 2.32, 9.74], [10.53, 1.11, 8.7], [9.27, 6.17, 1.7], [5.59, 5.1, 10.28], [6.58, 1.47, 7.85], [1.12, 2.96, 7.03], [6.77, 4.53, 2.35], [3.83, 5.46, 3.23], [10.01, 7.97, 3.83], [0.7, 9.67, 2.49], [0.51, 8.02, 6.08], [3.73, 6.9, 5.87], [7.18, 6.42, 6.72], [9.05, 3.21, 1.3], [2.34, 5.09, 8.82], [8.2, 2.53, 9.65], [5.01, 2.71, 0.25], [5.94, 0.86, 5.51], [6.63, 3.67, 5.26], [8.82, 2.79, 7.0], [1.35, 2.49, 4.12], [9.47, 8.11, 0.18], [9.2, 0.51, 0.5], [5.78, 9.16, 7.63], [10.54, 4.15, 9.74], [2.9, 0.94, 2.67], [8.29, 9.92, 8.81], [0.36, 4.88, 3.25], [4.01, 3.3, 8.12], [4.13, 7.91, 10.07], [6.16, 10.45, 0.0], [1.65, 8.46, 0.53], [9.9, 0.52, 4.17], [9.05, 2.82, 3.95], [10.14, 4.46, 5.84], [3.34, 5.6, 0.55], [1.71, 6.99, 3.39], [0.26, 9.31, 8.28], [2.48, 7.92, 8.07], [8.06, 9.92, 2.44], [1.52, 5.7, 6.36], [8.67, 5.78, 4.48], [0.46, 1.71, 1.73], [3.51, 0.19, 8.41], [3.54, 1.51, 6.1], [9.15, 0.19, 6.66], [4.24, 4.15, 5.62], [7.94, 5.12, 10.33], [0.4, 6.79, 8.7], [3.72, 10.54, 0.46], [5.78, 6.97, 4.18]], "Si": [[0.93, 8.0, 7.66], [1.76, 2.13, 2.61], [7.7, 2.61, 8.15], [9.7, 10.41, 8.15]]}}, "density": {"method": "The volume that VASP's r²SCAN+rVV10 gave after the learned potential's quench.", "known_error": "It was 4% from the measured density (root mean square) in 45 oxide glasses and dense films.", "g_per_cm3": 8.85}, "thermal_conductivity": {"method": "Calculated by the harmonic theory of Allen and Feldman, in r²SCAN+rVV10 without spin, by our plane-wave PAW DFT code. That relaxed the cell's atoms again at its volume, to 0.003 eV/Å, and found its force constants by perturbation theory, at 500 eV and Γ. They were interpolated to 4×4×4 wavevectors, with the long-ranged forces of the Born charges. A mode's diffusivity sums its couplings to the others by the heat flux, and we gave that sum's delta function a Gaussian's standard deviation of 1.2 meV, which is four spacings of the lower half of the modes. The modes have Bose–Einstein statistics, and the structure is frozen at every temperature. Anharmonicity, the long free paths of sound waves, any electrons' heat and a film's interfaces are left out.", "known_error": "It usually reads low, and it failed its check on films. For about 55 bulk oxide glasses at room temperature, it gave a median 0.8 of the measured value, and 0.65 to 1.1 for eight in ten. About a quarter of those were measured as diffusivities, which we multiplied by our own heat capacities. For 19 oxide and nitride films the median was 0.8 too, but that range was 0.5 to 1.6, and it predicted the changes between one laboratory's films no better than assuming none. In–Zn and In–Ga–Zn oxides read 0.45 to 0.75, and no oxide of Hf or Zr could be checked. Other temperatures are nearly unchecked, and the cold values can be much lower still, as Si₃N₄'s was at 100 K.", "cautions": ["Some of these results are doubtful; see the notes after them."], "at_300_k_w_per_m_k": 0.845, "along_x_y_and_z_at_300_k_w_per_m_k": [0.857, 0.795, 0.882], "by_temperature_w_per_m_k": {"100 K": 0.402, "150 K": 0.563, "200 K": 0.687, "250 K": 0.779, "300 K": 0.845, "400 K": 0.927, "500 K": 0.974, "600 K": 1.0}, "notes_on_the_results": {"cautions": ["In this cell, the Bragg reflections are near or over our limit for a glass, so there may be some crystalline order."]}}, "dielectric_response": {"method": "Perturbation theory in r²SCAN+rVV10 by our DFT code, on a shifted 2×2×2 mesh, with the ions' part from the harmonic modes at Γ. One soft mode can dominate that part in a cell.", "known_error": "These weren't themselves checked against measurements. In 356 oxide cells both constants were a median 2% above those of a method in VASP, whose static constant erred by about 25% against measured oxides. That one was 1.6 to 1.8 times too high for five of nine films with much La or Zr, and only 0.4 to 0.6 of the four highest measured constants, those of Nb₂O₅, SrTa₂O₆, LaLuO₃ and a bismuth borate.", "electronic_dielectric_constant": 4.22, "static_dielectric_constant": 17.7, "mean_born_charges_e": {"Hf": 4.97, "O": -2.4, "Si": 3.55}}, "run_times": ["r²SCAN+rVV10 relaxation, perturbation theory with a field and Allen–Feldman sums in our DFT code (99 atoms): 740 s on 16 vCPUs (AMD EPYC)."]}